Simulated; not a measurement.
{"formula": "Ti2V2C3", "space_group": "C2/m", "property": "plasma frequency and Fermi velocity", "method": {"name": "r²SCAN", "program": "The DFT code and BoltzTraP2 26.3.1", "known_error": "In our tests on 28 metals, its plasma frequencies missed the measured ones by 13% in the median and were mostly too high, most of all in the magnets Fe and FeSn, at 1.7 and 2.6 times the measured."}, "notes": ["BoltzTraP2 interpolated the bands from 2018 irreducible k-points. The sums over the Fermi surface are at 300 K, without spin–orbit coupling. The plasma frequency is Drude's, unscreened. All electrons are taken to have one mean free path λ, which isn't calculated. Correlations that make electrons heavier are left out."], "values": {"plasma_frequency_eV": 3.42, "rms_fermi_velocity_1e5_m_per_s": 3.54, "resistivity_times_mean_free_path_1e-16_ohm_m2": 16.0, "lowest_plasma_frequency_eV": 2.66, "highest_plasma_frequency_eV": 4.1, "resistivity_times_mean_free_path_along_best_axis_1e-16_ohm_m2": 11.6, "resistivity_times_mean_free_path_along_worst_axis_1e-16_ohm_m2": 25.5}, "structure": {"cell": {"a": 10.065, "b": 3.021, "c": 5.115, "beta": 104.05}, "sites": [["Ti", "4i", 0.3807, 0, 0.1331], ["V", "4i", 0.1425, 0, 0.3521], ["C", "2a", 0, 0, 0], ["C", "4i", 0.2478, 0, 0.7437]], "relaxed_in": "r²SCAN", "starting_structure": "a calculated one from the Alexandria database"}, "ground_state": {"method": "r²SCAN", "program": "dft", "energy_above_hull_meV_per_atom": 0, "magnetic_order": "none"}, "notes_on_the_results": {"notes": ["The plasma frequency is 4.10 eV along b, 3.35 at 35° from the normal to the bc plane and 2.66 at 35° from c, with a root mean square of 3.42.", "The resistivity times λ is 11.6 × 10⁻¹⁶ Ω m² along b, 16.1 at 38° from the normal to the bc plane and 25.5 at 38° from c, with a harmonic mean of 16.0."]}, "run_times": {"this_property": ["r²SCAN single point with band energies, 5 runs (7 atoms, 640 k-points): from 6 s (bands at 320 k-points) to 15 s (bands at 2,018 k-points) on 16 vCPUs (AMD EPYC), summing to 43 s.", "BoltzTraP2, band interpolation and Boltzmann transport, 3 runs (7 atoms, 4 bands): from 4 s (262 irreducible k-points) to 18 s (2,018 irreducible k-points) on 4 vCPUs (AMD EPYC), summing to 26 s.", "Together these used 13 vCPU-minutes."]}}